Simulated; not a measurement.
{"formula": "Mn3RhPd12", "space_group": "P4/mmm", "property": "magnetic ground state among collinear orders", "method": {"name": "r²SCAN", "program": "dft", "known_error": "On metals of V to Ni other than oxides and halides in our tests, it told rightly whether a magnet has a net moment or is an antiferromagnet in 82 of 96, made strong magnets' net moments 14% too large on average, and gave moments to 13 of 22 that have no magnetic order. Its competing phases and elements may have used any of our builds. Put on one zero, their energies agreed within 0.13 meV per atom in nine of ten, but about one magnetic run in fifty ended in another state."}, "notes": ["The moments are spins alone, and a site's is that within a sphere whose radius is about 0.4 of its atom's shortest bond.", "A label such as Mn1 counts that element's sites, in the structure's order.", "Moments that are too large can reverse the polarisation's sign, as they do in iron.", "In our tests r²SCAN made most magnetic metals' net moments too large, a few by over half. A weak moment can be several times too large, and even a large one may not be real."], "caution": "Some of these results are doubtful; see the notes after them.", "values": {"magnetic_order": "ferromagnetic", "kind_of_order_is_decided_in_this_method": true, "net_moment_μB_per_formula_unit": 17.69, "magnetisation_T": 0.87, "site_moments_μB": {"Mn1": 4.17, "Mn2": 4.2, "Rh": 1.26, "Pd1": 0.28, "Pd2": 0.41, "Pd3": 0.3, "Pd4": 0.27, "Pd5": 0.39}, "spin_polarisation_at_fermi_level_percent": -58, "list_of_orders": [{"order": "parallel spins", "energy_meV_per_magnetic_atom": 0}, {"order": "spins opposed in none of the Mn1–Mn2 pairs at 3.89 Å, none of the Mn1–Mn1 pairs at 3.89 Å and all of the Mn2–Mn2 pairs at 7.86 Å", "energy_meV_per_magnetic_atom": 7.9}, {"order": "parallel spins on Mn1 and Mn2 with Rh opposed", "energy_meV_per_magnetic_atom": 19.4}, {"order": "spins opposed in all of the Mn1–Mn2 pairs at 3.89 Å, none of the Mn1–Mn1 pairs at 3.89 Å and none of the Mn2–Mn2 pairs at 7.86 Å", "energy_meV_per_magnetic_atom": 25}]}, "structure": {"cell": {"a": 3.895, "c": 15.647}, "sites": [["Mn", "1a", 0, 0, 0], ["Mn", "2g", 0, 0, 0.2487], ["Rh", "1b", 0, 0, 0.5], ["Pd", "1c", 0.5, 0.5, 0], ["Pd", "1d", 0.5, 0.5, 0.5], ["Pd", "2h", 0.5, 0.5, 0.2503], ["Pd", "4i", 0, 0.5, 0.125], ["Pd", "4i", 0, 0.5, 0.3754]], "relaxed_in": "r²SCAN", "starting_structure": "a calculated one from the Alexandria database"}, "ground_state": {"method": "r²SCAN", "program": "dft", "energy_above_hull_meV_per_atom": 29}, "notes_on_the_results": {"notes": ["By their coarse meshes of k-points, the list's energies can be several meV off.", "The polarisation is averaged over about 0.1 eV, and is negative since it favours the minority spin.", "This is the lowest state found from 15 collinear starts. The list's distances and energies, per Mn or Rh atom, are from rougher runs with fewer k-points, on the structure relaxed from parallel spins. With the full k-points, and relaxed only where that promised a gain, the best other state lies 12.2 meV per Mn or Rh atom higher. The list leaves out further states, from +26 up.", "The ground state leaves out spin–orbit coupling, which is strong on Rh, and can change or remove the moments, and with them the order and any gap."]}}